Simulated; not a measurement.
{"formula": "LaCo3B2", "space_group": "P6/mmm", "property": "magnetocrystalline anisotropy and orbital moments", "method": {"name": "r²SCAN with spin–orbit coupling, in the projected form, by second variation, summed by tetrahedra, without the spins' canting", "program": "dft", "known_error": "On 20 ferromagnetic metals in our tests, given their measured structures and orders, it had the measured easy direction for 16 and the anisotropy constant within a factor of two for 10, but another order can reverse its sign. r²SCAN has no unique form for spins that can tilt. On 60 random magnets with small cells, in the DFT code but with smearing, older PAW data and coarser k-meshes, the spin–orbit part in its multicollinear form, which we trust less, differed from the projected form's by a median of 21%, and had the other sign for 6."}, "notes": ["The anisotropy is for 0 K, and includes the dipolar energy. We haven't tested the orbital moments against measurements.", "The remaining notes are on the crystal's structure and ground state.", "r²SCAN puts the magnetic metals Cr, Fe and Co too low in energy beside many of their compounds, so one that has been made can seem unstable, most of all where that element is among its competing phases.", "A non-collinear magnetic order, of which none was calculated, may be lower.", "r²SCAN can give a metal moments that are too large, or that the real one lacks, and can choose the wrong order."], "values": {"anisotropy_constant_MJ_per_m3": 0.029, "anisotropy_energy_meV_per_magnetic_atom": 0.0042, "easy_axis": "a", "hard_axis": "[120]", "direction_is_clear_of_the_k_point_error": true, "orbital_moments_μB": {"spins along a": {"Co": 0.025}, "spins along c": {"Co": 0.024}}}, "structure": {"cell": {"a": 5.182, "c": 2.942}, "sites": [["La", "1a", 0, 0, 0], ["Co", "3g", 0.5, 0, 0.5], ["B", "2c", "1/3", "2/3", 0]], "relaxed_in": "r²SCAN", "starting_structure": "a calculated one from the Open Quantum Materials Database"}, "ground_state": {"method": "r²SCAN", "program": "dft", "energy_above_hull_meV_per_atom": 92, "magnetic_order": "antiferromagnetic", "kind_of_order_is_decided_in_this_method": false}, "notes_on_the_results": {"notes": ["In the calculated order, spins are opposed in 2/3 of the Co–Co pairs at 2.59 Å and in none at 2.94 Å. The real crystal's pattern can be another.", "Spin–orbit coupling is added to the collinear state by second variation. In r²SCAN the spin moments within atomic spheres are Co ±0.75 and ±0.70 μB.", "The easiest direction is a. Spins along c cost 0.0042 meV per magnetic atom more, and along [120], the hardest, 0.0046. The barrier between the first two is K = 0.0292 MJ/m³, to within about 0.0142 from the k-points and how they are summed. The order has less symmetry than the crystal, and this is for the domain whose spins are reversed by the shortest step along [110] and kept by that along a.", "In meV per magnetic atom, the energy along c less that along a is made of +0.0056 from spin–orbit coupling in second variation with smearing, +0.0040 from removing the smearing and −0.0054 from the dipolar fields between the atoms (without a sample's shape). Half the change in each element's spin–orbit energy is La +0.0091, Co −0.0039, B +0.0000. That splits what two elements cause together equally between them, and would add up to the first part if second order were exact. The shares leave out what removing the smearing adds, so they are at best a rough guide to which element causes the anisotropy.", "Orbital moments are means over a site's atoms, projected on orthogonalised (Löwdin) atomic orbitals, in second variation, and positive where parallel to the atom's spin.", "The dipolar part is summed over the spin density of the run without spin–orbit coupling. It leaves out each atom's field on itself, taking an atom to be all the points that lie nearest to it. With touching spheres as the atoms, it would be −0.0051 meV per magnetic atom, in place of −0.0054.", "In its projected form, r²SCAN sees the spin density only along the direction that is being tested, so a tilt of the spins away from that direction has no exchange field. Symmetry lets the spins cant when they lie along some of these directions. The projected form leaves out the energy of that canting, which can exceed the whole anisotropy, and reverse its sign.", "The finest k-mesh has 3,024 points. The directions' energies are summed on it by tetrahedra, which have no smearing but converge more slowly with the k-mesh. The density, the spin and orbital moments and the elements' shares have a Gaussian smearing of 0.1 eV. The PAW data and the cutoff, of 561 eV, are the defaults of the DFT code."]}, "run_times": {"this_property": ["r²SCAN single point (12 atoms, 378 k-points, spin-polarised): 41 s on 4 vCPUs (Intel Xeon).", "NumPy and SciPy, dipolar sum over the spin density: 5 s on 4 vCPUs (Intel Xeon).", "r²SCAN single point with force-theorem magnetic anisotropy, continued from the converged state (12 atoms, 378 k-points, 3,024-point k-mesh for the non-self-consistent bands, spin-polarised): 13 min on 4 vCPUs (Intel Xeon).", "Together these used 53 vCPU-minutes."]}}